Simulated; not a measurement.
{"formula": "CuN4H12I4", "space_group": "C2/m", "property": "infrared spectrum", "method": {"name": "r²SCAN+rVV10, from the harmonic vibrations at Γ and the Born charges, with those charges from Berry phases, and with the electronic permittivity in HSE06", "program": "dft", "known_error": "In our tests of r²SCAN on 200 measured infrared and Raman lines of 41 crystals, half of the frequencies were within 1.6% and nine in ten within 7%, soft ones worst, but no intensity was compared with a measurement; none of those tests was on a magnet."}, "notes": ["In our tests HSE06's electronic permittivity was 5% below the measured one in MnO, and 7 to 25% below PBEsol+U's in four oxides.", "By symmetry, the optical modes are 16Ag + 14Bg, seen in Raman spectra alone; and 14Au + 16Bu, seen in infrared spectra alone.", "Only a few kinds of bond are examined in naming a mode's motion, so it may also stretch others.", "The lines are at their harmonic, transverse frequencies. Stability away from Γ wasn't calculated. Intensities are areas, averaged over directions and for a mole of the formula as it's written. A relative one has the largest as 100, and is null where symmetry forbids the line. Brackets give the direction of the field that is absorbed. Only the main shares of the kinetic energy are given.", "Harmonic stretches of bonds to H lie several per cent above the real ones.", "The values leave out spin–orbit coupling.", "The remaining notes are on the crystal's structure and ground state.", "r²SCAN binds monovalent Cu in halides too weakly against divalent Cu and the metal, by 0.3 to 0.5 eV for each Cu atom in our tests against measurement. So it makes the real CuCl, CuBr and CuI unstable, and halides with less Cu too stable.", "Without a U, the gap in r²SCAN+rVV10 of a compound with moments on an open d shell can be several times too narrow.", "With spin–orbit coupling a gap in r²SCAN+rVV10 is usually too narrow, so it needn't be nearer the real one than the gap without.", "r²SCAN+rVV10 can choose the wrong magnetic order, or give one to a crystal that really has none."], "caution": "Some of these results are doubtful; see the notes after them.", "values": {"infrared_active_lines": 30, "strongest_line_cm-1": 3359, "its_intensity_km_per_mol": 1893, "total_intensity_km_per_mol": 8846, "highest_polar_longitudinal_frequency_cm-1": 3483, "lines": [{"frequency_cm-1": 32, "symmetry": "Bu (⊥ b)", "relative_intensity": 9, "raman_active": false, "kinetic_energy": "I 79%"}, {"frequency_cm-1": 43, "symmetry": "Bg", "relative_intensity": null, "raman_active": true, "kinetic_energy": "I 92%"}, {"frequency_cm-1": 48, "symmetry": "Au (∥ b)", "relative_intensity": 0, "raman_active": false, "kinetic_energy": "I 92%"}, {"frequency_cm-1": 48, "symmetry": "Bu (⊥ b)", "relative_intensity": 3, "raman_active": false, "kinetic_energy": "I 89%"}, {"frequency_cm-1": 56, "symmetry": "Ag", "relative_intensity": null, "raman_active": true, "kinetic_energy": "I 98%"}, {"frequency_cm-1": 64, "symmetry": "Bg", "relative_intensity": null, "raman_active": true, "kinetic_energy": "I 87%"}, {"frequency_cm-1": 65, "symmetry": "Ag", "relative_intensity": null, "raman_active": true, "kinetic_energy": "I 91%"}, {"frequency_cm-1": 70, "symmetry": "Bu (⊥ b)", "relative_intensity": 3, "raman_active": false, "kinetic_energy": "Cu 64%, I 25%"}, {"frequency_cm-1": 80, "symmetry": "Ag", "relative_intensity": null, "raman_active": true, "kinetic_energy": "I 97%"}, {"frequency_cm-1": 83, "symmetry": "Bu (⊥ b)", "relative_intensity": 8, "raman_active": false, "kinetic_energy": "Cu 40%, I 36%, N 19%"}, {"frequency_cm-1": 83, "symmetry": "Au (∥ b)", "relative_intensity": 2, "raman_active": false, "kinetic_energy": "Cu 45%, N 25%, I 19%"}, {"frequency_cm-1": 106, "symmetry": "Bg", "relative_intensity": null, "raman_active": true, "kinetic_energy": "H 56%, N 33%"}, {"frequency_cm-1": 113, "symmetry": "Au (∥ b)", "relative_intensity": 0, "raman_active": false, "kinetic_energy": "H 60%, N 32%"}, {"frequency_cm-1": 129, "symmetry": "Bg", "relative_intensity": null, "raman_active": true, "kinetic_energy": "H 51%, N 49%", "motion": "shifts NH₃ groups"}, {"frequency_cm-1": 139, "symmetry": "Bg", "relative_intensity": null, "raman_active": true, "kinetic_energy": "N 54%, H 36%", "motion": "shifts NH₃ groups"}, {"frequency_cm-1": 139, "symmetry": "Ag", "relative_intensity": null, "raman_active": true, "kinetic_energy": "N 61%, H 24%", "motion": "shifts NH₃ groups"}, {"frequency_cm-1": 146, "symmetry": "Au (∥ b)", "relative_intensity": 2, "raman_active": false, "kinetic_energy": "H 59%, N 37%"}, {"frequency_cm-1": 146, "symmetry": "Bu (⊥ b)", "relative_intensity": 2, "raman_active": false, "kinetic_energy": "H 81%", "motion": "turns NH₃ groups"}, {"frequency_cm-1": 149, "symmetry": "Ag", "relative_intensity": null, "raman_active": true, "kinetic_energy": "H 59%, I 39%", "motion": "turns NH₃ groups"}, {"frequency_cm-1": 155, "symmetry": "Ag", "relative_intensity": null, "raman_active": true, "kinetic_energy": "I 60%, H 36%"}, {"frequency_cm-1": 180, "symmetry": "Bu (⊥ b)", "relative_intensity": 4, "raman_active": false, "kinetic_energy": "N 48%, H 38%", "motion": "shifts NH₃ groups"}, {"frequency_cm-1": 234, "symmetry": "Au (∥ b)", "relative_intensity": 1, "raman_active": false, "kinetic_energy": "N 58%, H 28%", "motion": "shifts NH₃ groups"}, {"frequency_cm-1": 247, "symmetry": "Bu (⊥ b)", "relative_intensity": 2, "raman_active": false, "kinetic_energy": "N 56%, H 24%, Cu 19%", "motion": "shifts NH₃ groups"}, {"frequency_cm-1": 280, "symmetry": "Ag", "relative_intensity": null, "raman_active": true, "kinetic_energy": "N 71%, H 28%", "motion": "shifts NH₃ groups"}, {"frequency_cm-1": 296, "symmetry": "Bg", "relative_intensity": null, "raman_active": true, "kinetic_energy": "N 82%, H 18%", "motion": "shifts NH₃ groups"}, {"frequency_cm-1": 420, "symmetry": "Ag", "relative_intensity": null, "raman_active": true, "kinetic_energy": "N 83%, H 17%", "motion": "shifts NH₃ groups"}, {"frequency_cm-1": 423, "symmetry": "Bu (⊥ b)", "relative_intensity": 2, "raman_active": false, "kinetic_energy": "N 62%, Cu 24%", "motion": "shifts NH₃ groups"}, {"frequency_cm-1": 430, "symmetry": "Au (∥ b)", "relative_intensity": 0, "raman_active": false, "kinetic_energy": "N 60%, Cu 26%", "motion": "shifts NH₃ groups"}, {"frequency_cm-1": 592, "symmetry": "Bg", "relative_intensity": null, "raman_active": true, "kinetic_energy": "H 89%", "motion": "turns NH₃ groups"}, {"frequency_cm-1": 594, "symmetry": "Au (∥ b)", "relative_intensity": 2, "raman_active": false, "kinetic_energy": "H 85%, N 15%", "motion": "turns NH₃ groups"}, {"frequency_cm-1": 606, "symmetry": "Ag", "relative_intensity": null, "raman_active": true, "kinetic_energy": "H 86%", "motion": "turns NH₃ groups"}, {"frequency_cm-1": 613, "symmetry": "Bg", "relative_intensity": null, "raman_active": true, "kinetic_energy": "H 87%", "motion": "turns NH₃ groups"}, {"frequency_cm-1": 680, "symmetry": "Bu (⊥ b)", "relative_intensity": 24, "raman_active": false, "kinetic_energy": "H 81%, N 15%", "motion": "turns NH₃ groups"}, {"frequency_cm-1": 686, "symmetry": "Au (∥ b)", "relative_intensity": 2, "raman_active": false, "kinetic_energy": "H 83%", "motion": "turns NH₃ groups"}, {"frequency_cm-1": 700, "symmetry": "Bu (⊥ b)", "relative_intensity": 12, "raman_active": false, "kinetic_energy": "H 85%", "motion": "turns NH₃ groups"}, {"frequency_cm-1": 749, "symmetry": "Ag", "relative_intensity": null, "raman_active": true, "kinetic_energy": "H 87%", "motion": "turns NH₃ groups"}, {"frequency_cm-1": 1258, "symmetry": "Bg", "relative_intensity": null, "raman_active": true, "kinetic_energy": "H 84%, N 16%", "motion": "bends NH₃ groups"}, {"frequency_cm-1": 1260, "symmetry": "Au (∥ b)", "relative_intensity": 30, "raman_active": false, "kinetic_energy": "H 84%, N 16%", "motion": "bends NH₃ groups"}, {"frequency_cm-1": 1270, "symmetry": "Bu (⊥ b)", "relative_intensity": 0, "raman_active": false, "kinetic_energy": "H 85%, N 15%", "motion": "bends NH₃ groups"}, {"frequency_cm-1": 1295, "symmetry": "Ag", "relative_intensity": null, "raman_active": true, "kinetic_energy": "H 86%", "motion": "bends NH₃ groups"}, {"frequency_cm-1": 1615, "symmetry": "Bg", "relative_intensity": null, "raman_active": true, "kinetic_energy": "H 95%", "motion": "bends NH₃ groups"}, {"frequency_cm-1": 1615, "symmetry": "Au (∥ b)", "relative_intensity": 8, "raman_active": false, "kinetic_energy": "H 95%", "motion": "bends NH₃ groups"}, {"frequency_cm-1": 1627, "symmetry": "Ag", "relative_intensity": null, "raman_active": true, "kinetic_energy": "H 95%", "motion": "bends NH₃ groups"}, {"frequency_cm-1": 1630, "symmetry": "Bu (⊥ b)", "relative_intensity": 2, "raman_active": false, "kinetic_energy": "H 95%", "motion": "bends NH₃ groups"}, {"frequency_cm-1": 1632, "symmetry": "Bg", "relative_intensity": null, "raman_active": true, "kinetic_energy": "H 95%", "motion": "bends NH₃ groups"}, {"frequency_cm-1": 1636, "symmetry": "Au (∥ b)", "relative_intensity": 4, "raman_active": false, "kinetic_energy": "H 95%", "motion": "bends NH₃ groups"}, {"frequency_cm-1": 1644, "symmetry": "Bu (⊥ b)", "relative_intensity": 8, "raman_active": false, "kinetic_energy": "H 95%", "motion": "bends NH₃ groups"}, {"frequency_cm-1": 1654, "symmetry": "Ag", "relative_intensity": null, "raman_active": true, "kinetic_energy": "H 95%", "motion": "bends NH₃ groups"}, {"frequency_cm-1": 3354, "symmetry": "Bg", "relative_intensity": null, "raman_active": true, "kinetic_energy": "H 98%", "motion": "stretches N–H symmetrically"}, {"frequency_cm-1": 3356, "symmetry": "Au (∥ b)", "relative_intensity": 12, "raman_active": false, "kinetic_energy": "H 98%", "motion": "stretches N–H symmetrically"}, {"frequency_cm-1": 3359, "symmetry": "Bu (⊥ b)", "relative_intensity": 100, "raman_active": false, "kinetic_energy": "H 98%", "motion": "stretches N–H symmetrically"}, {"frequency_cm-1": 3366, "symmetry": "Ag", "relative_intensity": null, "raman_active": true, "kinetic_energy": "H 98%", "motion": "stretches N–H symmetrically"}, {"frequency_cm-1": 3444, "symmetry": "Au (∥ b)", "relative_intensity": 63, "raman_active": false, "kinetic_energy": "H 92%", "motion": "stretches N–H antisymmetrically"}, {"frequency_cm-1": 3445, "symmetry": "Bg", "relative_intensity": null, "raman_active": true, "kinetic_energy": "H 92%", "motion": "stretches N–H antisymmetrically"}, {"frequency_cm-1": 3449, "symmetry": "Ag", "relative_intensity": null, "raman_active": true, "kinetic_energy": "H 92%", "motion": "stretches N–H antisymmetrically"}, {"frequency_cm-1": 3450, "symmetry": "Bu (⊥ b)", "relative_intensity": 83, "raman_active": false, "kinetic_energy": "H 92%", "motion": "stretches N–H antisymmetrically"}, {"frequency_cm-1": 3471, "symmetry": "Au (∥ b)", "relative_intensity": 0, "raman_active": false, "kinetic_energy": "H 92%", "motion": "stretches N–H antisymmetrically"}, {"frequency_cm-1": 3472, "symmetry": "Bg", "relative_intensity": null, "raman_active": true, "kinetic_energy": "H 92%", "motion": "stretches N–H antisymmetrically"}, {"frequency_cm-1": 3473, "symmetry": "Ag", "relative_intensity": null, "raman_active": true, "kinetic_energy": "H 92%", "motion": "stretches N–H antisymmetrically"}, {"frequency_cm-1": 3473, "symmetry": "Bu (⊥ b)", "relative_intensity": 76, "raman_active": false, "kinetic_energy": "H 92%", "motion": "stretches N–H antisymmetrically"}]}, "structure": {"cell": {"a": 11.81, "b": 8.773, "c": 6.522, "beta": 111.86}, "sites": [["Cu", "2a", 0, 0, 0], ["N", "8j", 0.093, 0.1657, 0.2115], ["H", "8j", 0.036, 0.2513, 0.2187], ["H", "8j", 0.1358, 0.1285, 0.3701], ["H", "8j", 0.1584, 0.2149, 0.166], ["I", "4i", 0.1992, 0, 0.7814], ["I", "4i", 0.4077, 0, 0.2825]], "relaxed_in": "r²SCAN+rVV10", "starting_structure": "a calculated one from the Materials Project"}, "ground_state": {"method": "r²SCAN+rVV10", "program": "dft", "energy_above_hull_meV_per_atom": 53, "magnetic_order": "ferromagnetic", "kind_of_order_is_decided_in_this_method": false}, "notes_on_the_results": {"notes": ["The second strongest line, at 3450 cm⁻¹, is 83% as strong as the strongest, so a small error could make them change places.", "The Born charges, as means over directions and each element's atoms, are 1.67 for Cu, −0.83 for N, 0.35 for H and −0.65 for I. A line's dipole needn't follow from the mean Born charges, since their principal values run from 1.34 to 2.17 for Cu, from 0.04 to 1.01 for H and from −3.75 to 2.57 for I.", "The polar mode at 32 cm⁻¹ is so soft that a small error in the forces would move it far.", "The remaining notes are on the crystal's structure and ground state.", "The magnetic order is undecided, since the lowest states are too close to rank with confidence.", "The gap depends on the order: in r²SCAN+rVV10 and on the same k-points, another state, with opposed spins and no net moment, has a gap that is 0.06 eV wider."]}, "run_times": {"this_property": ["r²SCAN+rVV10 finite-difference Γ-point phonons with their ground state (21 atoms, 48 k-points, spin-polarised): 10 min on 16 vCPUs (Intel Xeon).", "r²SCAN+rVV10 single point with Berry-phase polarisation, 35 runs (21 atoms, 80 k-points, spin-polarised): 7 to 46 s each on 16 vCPUs, summing to 14 min.", "HSE06 single point (21 atoms, 18 k-points, spin-polarised): 60 s on 16 vCPUs (Intel Xeon).", "HSE06 DFPT permittivity and Born charges with their ground state (21 atoms, 18 k-points, further k-points of its own for the field's response, spin-polarised): 57 min on 32 vCPUs (Intel Xeon).", "Together these used 37 vCPU-hours."]}}